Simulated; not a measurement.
{"formula": "ZrCo4Al", "space_group": "F-43m", "property": "relaxed structure and formation energy", "method": {"name": "r²SCAN", "program": "dft", "known_error": "On magnetic metals in our tests, it missed measured formation enthalpies by 0.08 eV per atom and volumes by 2% on average. Its competing phases and elements may have used any of our builds. Put on one zero, their energies agreed within 0.13 meV per atom in nine of ten, but about one magnetic run in fifty ended in another state."}, "notes": ["A learned potential took the relaxation's first steps, and DFT finished it. No distortion of lower symmetry was looked for, except any that an order of spins or orbitals brings, so the crystal may be unstable against one.", "The hull is built from a list of measured and predicted phases of these elements, in the same method. Most of those were relaxed by a learned potential and then loosely by DFT, which in a few left the potential's cell as it was.", "In our tests the cohesive energies of 22 transition metals missed by 0.4 eV per atom on average, and a compound carries its elements' errors in proportion.", "The states at the Fermi level are averaged over about 0.1 eV.", "The formation energy is relative to ω-Zr (lower in r²SCAN than its usual form), ferromagnetic fcc Co (lower in r²SCAN than its usual form) and fcc Al.", "Our list of phases has no other structure of this formula, so none was compared.", "The relaxed crystal is itself among the listed phases, one from the Materials Project.", "r²SCAN puts the magnetic metals Cr, Fe and Co too low in energy beside many of their compounds, so one that has been made can seem unstable, most of all where that element is among its competing phases. In our tests, the formation energies of CoSb, Co₂P, Zr₂Co, HfCo₂, FeGe, FeSi and Cr₃Si lay about 0.1 to 0.2 eV per atom above measured ones, but those of Pt's alloys with Cr or Fe (CrPt₃, FePt, FePt₃ and Fe₃Pt) lay about as far below.", "r²SCAN can give a metal moments that are too large, or that the real one lacks, and can choose the wrong order."], "caution": "Some of these results are doubtful; see the notes after them.", "values": {"formation_energy_eV_per_atom": -0.264, "energy_above_hull_meV_per_atom": 79, "cohesive_energy_eV_per_atom": 4.96, "band_gap_eV": 0.0, "states_at_fermi_level_per_eV_per_atom": 1.18, "unenhanced_sommerfeld_coefficient_mJ_per_K2_per_mol_of_atoms": 2.78, "density_g_per_cm3": 7.52, "volume_Å3_per_atom": 13.02, "magnetic_order": "ferromagnetic", "kind_of_order_is_decided_in_this_method": true, "net_moment_μB_per_formula_unit": 5.37, "dimensions_of_bonding": 3, "is_polar": false, "nearest_neighbours_Å": {"Co–Co": 2.4, "Co–Al": 2.81, "Zr–Co": 2.81}, "neighbours": {"Zr": "12 Co at 2.81 Å and 4 Al at 2.94 Å", "Co": "6 Co at 2.40 Å, 3 Zr at 2.81 Å and 3 Al at 2.81 Å [icosahedron]", "Al": "12 Co at 2.81 Å and 4 Zr at 2.94 Å"}, "lowest_mixture_of_other_formulas": [{"formula": "Co2ZrAl", "space_group": "Fm-3m", "share_of_atoms": 0.667, "formation_energy_eV_per_atom": -0.513, "structure_is_from": "the Materials Project"}, {"formula": "Co", "share_of_atoms": 0.333}], "energy_above_that_mixture_meV_per_atom": 79}, "structure": {"cell": {"a": 6.787}, "sites": [["Zr", "4a", 0, 0, 0], ["Co", "16e", 0.6252, 0.6252, 0.6252], ["Al", "4c", 0.25, 0.25, 0.25]], "relaxed_in": "r²SCAN", "before_relaxation": {"source": "a calculated one from the Materials Project", "space_group": "F-43m", "cell": {"a": 6.757}, "sites": [["Zr", "4a", 0, 0, 0], ["Co", "16e", 0.6233, 0.6233, 0.6233], ["Al", "4c", 0.25, 0.25, 0.25]]}}, "notes_on_the_results": {"notes": ["In a separate calculation of its elastic constants at 0 K, a strain lowered the structure's energy, so it came out mechanically unstable. These values are for it undistorted."]}, "run_times": {"relaxation_and_ground_state": ["The learned potential PET-OMat, first guess at the structure, which DFT may not use (6 atoms): 8 s on 4 vCPUs (AMD EPYC).", "r²SCAN single point, 13 runs: from 3 s (6 atoms, 8×8×8 k-mesh, light settings) to 1.8 min (12 atoms, 864 k-points, spin-polarised) on 4 vCPUs, summing to 5.4 min.", "r²SCAN relaxation, 4 runs (spin-polarised): from 12 s (6 atoms, 8×8×8 k-mesh, 2 steps) to 88 s (12 atoms, 256 k-points, 7 steps) on 4 vCPUs, summing to 3.1 min.", "r²SCAN relaxation (12 atoms, 256 k-points, spin-polarised, 7 steps): 14 s on 16 vCPUs (Intel Xeon 6975P-C).", "r²SCAN single point (6 atoms, 8×8×8 k-mesh, spin-polarised, light settings): 8 s on 4 vCPUs (AMD EPYC 9R45).", "r²SCAN single point (12 atoms, 64 k-points, spin-polarised): 21 s on 4 vCPUs (Intel Xeon Platinum 8259CL).", "r²SCAN relaxation (12 atoms, 256 k-points, spin-polarised, 7 steps): 47 s on 4 vCPUs (Intel Xeon 6975P-C).", "r²SCAN single point with band energies (6 atoms, 12×12×12 k-mesh, bands at 108 k-points, spin-polarised): 14 s on 16 vCPUs (Intel Xeon).", "Together these used 47 vCPU-minutes."]}}